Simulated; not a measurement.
{"formula": "BaPtBi3", "space_group": "Pmn2_1", "property": "orbital make-up of the electronic states", "method": {"name": "r²SCAN+rVV10, with Löwdin's projections of the states", "program": "our DFT code", "known_error": "In our tests on 61 crystals, our DFT code and VASP agreed within 0.05 eV on a centre and 1 point on a share nine times in ten, but another choice of orbitals often changes a share by 10 to 60% of itself, and typically moves a centre by 0.1 eV, or by 0.3 for an early metal's d and 0.7 for a metal's p."}, "notes": ["Our DFT code projects the states on free atoms' orbitals, made orthogonal by Löwdin's method, and our own script averages over energy, so counts and shares are approximate.", "A shell's centre is the mean energy of the middle 80% of its filled states, over all its element's atoms, and its marks are the means around their 10% and 90% points. Its count includes its share of the bonds, so a formally empty shell has one too.", "Energies are from the Fermi level, and states are counted down to −12 eV, or −17 for Ba 5p, Bi 6s and Bi 6p. A shell may have gaps between its marks, so its centre is a mean and needn't be a level. Weight in a distant band can pull a mark far out, and the centre too.", "Densities of states are of both spins, and are converged to about 5%, except beside narrow peaks and in dips. Those at the Fermi level are averaged over about 0.1 eV, so beside a steep edge they take in its tail.", "The rest of the states lies in shells that aren't named, such as most elements' outer s, or in no orbital, as between the atoms. Most metals' empty p shells aren't projected on, so their neighbours' counts and shares take in part of that weight.", "The empty d shell of Ba is projected on for the shares, and not for the counts.", "The d shell of Ba is wide enough to take in part of the neighbours' states, so its weight at the Fermi level can be too high.", "These states are calculated without spin–orbit coupling, which would split Ba 5p, Bi 6p and Pt 5d."], "values": {"filled_shells": {"Ba 5p": {"electrons_per_atom": 6.0, "centre_eV": -14.08, "lower_mark_eV": -14.3, "upper_mark_eV": -13.3}, "Pt 5d": {"electrons_per_atom": 9.1, "centre_eV": -3.48, "lower_mark_eV": -4.6, "upper_mark_eV": -1.8}, "Bi 6s": {"electrons_per_atom": 1.9, "centre_eV": -11.1, "lower_mark_eV": -12.4, "upper_mark_eV": -6.7}, "Bi 6p": {"electrons_per_atom": 3.5, "centre_eV": -2.85, "lower_mark_eV": -5.9, "upper_mark_eV": -0.6}}, "states_at_the_fermi_level_per_eV_per_atom": 0.45, "mean_states_per_eV_per_atom_in_ranges_from_the_fermi_level": {"−1.5 to 0 eV": 0.49, "−0.3 to 0 eV": 0.46, "0 to 0.3 eV": 0.42, "0 to 1.5 eV": 0.49}, "shares_at_the_fermi_level_percent": {"Bi 6p": 65, "Pt 5d": 12, "Ba 5d": 11, "Bi 6s": 6, "the rest": 6}, "states_at_the_fermi_level_per_eV_per_atom_of_its_element": {"Ba 5d": 0.24, "Pt 5d": 0.27, "Bi 6s": 0.045, "Bi 6p": 0.48}}, "structure": {"cell": {"a": 7.081, "b": 6.582, "c": 6.608}, "sites": [["Ba", "2a", 0, 0.1622, 0], ["Pt", "2a", 0, 0.6048, 0.2641], ["Bi", "2a", 0, 0.8867, 0.5615], ["Bi", "4b", 0.2403, 0.3236, 0.4625]], "relaxed_in": "r²SCAN+rVV10", "starting_structure": "a calculated one from the Alexandria database"}, "ground_state": {"method": "r²SCAN+rVV10", "program": "our DFT code", "energy_above_hull_meV_per_atom": 76, "magnetic_order": "none"}, "notes_on_the_results": {"notes": ["Within 1.5 eV of the Fermi level the density of states, per eV and atom and averaged over about 0.1 eV, is highest (0.68) at −0.60 eV. Within 1.5 eV of the Fermi level it is lowest (0.36) at −1.15 eV."]}, "run_times": {"this_property": ["Our DFT code, r²SCAN+rVV10 single point with density of states, 2 runs (10 atoms, 180 k-points, 10×10×10 k-mesh for the density of states): 81 to 94 s each on 16 vCPUs (AMD EPYC).", "Of these, the runs added for the analysis of the shells (methods run: r²SCAN+rVV10) used 22 vCPU-minutes.", "Of these, the runs added for the analysis of the Fermi level (methods run: r²SCAN+rVV10) used 25 vCPU-minutes.", "A calculation may also rest on runs that weren't added for it."]}}